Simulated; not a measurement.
{"formula": "MgNiAu2O6", "space_group": "C2/c", "property": "band gap", "method": {"name": "HSE06, without phonons or spin–orbit coupling", "program": "dft", "known_error": "In our tests HSE06 and r²SCAN disagreed on which magnets are half-metals, as on Co₂MnSi and Co₂FeSi, and we have no test of one spin's gap against measurement."}, "notes": ["HSE06 exaggerates a metal's splitting of the spins, and can make a half-metal of one that really has no such gap, or no moments.", "The calculation keeps the crystal's symmetry, so it could miss a gap that needs orbitals or charges to order, or atoms to pair.", "The remaining notes are on the crystal's structure and ground state.", "r²SCAN+U can choose the wrong magnetic order, or give one to a crystal that really has none."], "caution": "The crystal's structure or ground state is in some doubt; see the notes after the results.", "values": {"band_gap_eV": 0.0, "gap_of_one_spin_eV": 3.21, "sizes_of_the_largest_moments_within_atomic_spheres_μB": {"Ni": 1.38, "O": 0.44}}, "structure": {"cell": {"a": 9.96, "b": 9.462, "c": 4.948, "beta": 90.96}, "sites": [["Mg", "4e", 0, 0.1083, 0.25], ["Ni", "4e", 0, 0.5952, 0.25], ["Au", "8f", 0.2507, 0.1471, 0.7307], ["O", "8f", 0.1107, 0.0584, 0.9293], ["O", "8f", 0.1064, 0.4451, 0.0677], ["O", "8f", 0.1118, 0.2546, 0.5071]], "relaxed_in": "r²SCAN+U (U = 2.4 eV on Ni)", "starting_structure": "a calculated one from the Alexandria database"}, "ground_state": {"method": "r²SCAN+U", "program": "dft", "energy_above_hull_meV_per_atom": 136, "band_gap_eV": 0.0, "band_gap_with_spin_orbit_eV": 0.0, "magnetic_order": "ferrimagnetic"}, "notes_on_the_results": {"notes": ["It is a half-metal in HSE06: the spin of the negative moments has a gap of 3.21 eV, with the Fermi level about 0.7 eV above the gap's lower edge.", "In r²SCAN+U it is a half-metal too.", "The remaining notes are on the crystal's structure and ground state.", "The crystal comes out as a metal with its U, which suits insulators: a U favours moments, and an order of charges or orbitals that would open a gap can be missed."]}, "run_times": {"this_property": ["HSE06 single point with band energies, 2 runs (20 atoms, 64 k-points, bands at 12 k-points, spin-polarised): 2.2 to 2.3 min each on 16 vCPUs (AMD EPYC).", "PBEsol+U single point, 2 runs (20 atoms, 12 k-points, spin-polarised): 8 to 10 s each on 4 vCPUs (AMD EPYC).", "PBEsol+U search for the lowest filling of the orbitals (20 atoms, 12 k-points, spin-polarised, light settings): 12 s on 4 vCPUs (AMD EPYC).", "Together these used 75 vCPU-minutes."]}}